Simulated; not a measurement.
{"formula": "V3O5F3", "space_group": "Cc", "property": "band gap", "method": {"name": "HSE06, without phonons or spin–orbit coupling", "program": "dft", "known_error": "In our tests on seven magnetic oxides of Ti or V, HSE06's gap was 0.9 to 2.2 eV wider than the measured one."}, "notes": ["HSE06 can hold up moments and open a false gap in a compound that is really a metal, as many with one d electron or a mixed valence are.", "The remaining notes are on the crystal's structure and ground state.", "r²SCAN+U can choose the wrong magnetic order, or give one to a crystal that really has none.", "A U can give moments to a compound with one d electron that really has none, as it does the metal SrVO₃, and VO₂, whose ions really pair."], "structure": {"cell": {"a": 8.982, "b": 11.379, "c": 4.89, "beta": 91.41}, "sites": [["V", "4a", 0, 0.0898, 0], ["V", "4a", 0.0137, 0.4036, 0.5782], ["V", "4a", 0.2632, 0.1648, 0.5588], ["O", "4a", 0.1328, 0.0711, 0.6992], ["O", "4a", 0.1382, 0.3035, 0.6678], ["O", "4a", 0.3915, 0.169, 0.8732], ["O", "4a", 0.3852, 0.3061, 0.4159], ["O", "4a", 0.4002, 0.0742, 0.3786], ["F", "4a", 0.1204, 0.4616, 0.2692], ["F", "4a", 0.1479, 0.1737, 0.2083], ["F", "4a", 0.4078, 0.4536, 0.8407]], "relaxed_in": "r²SCAN+U (U = 1 eV on V)", "starting_structure": "a calculated one from the Alexandria database"}, "values": {"band_gap_eV": 2.21, "gap_type": "direct", "valence_top_at": "Γ", "conduction_bottom_at": "Γ", "least_direct_gap_eV": 2.21, "sizes_of_the_largest_moments_within_atomic_spheres_μB": {"V": 0.74, "O": 0.11}}, "ground_state": {"method": "r²SCAN+U", "program": "dft", "energy_above_hull_meV_per_atom": 47, "band_gap_eV": 0.8, "magnetic_order": "ferromagnetic"}, "notes_on_the_results": {"notes": ["Both edges belong to the majority spin."]}, "run_times": {"this_property": ["HSE06 single point with band energies (22 atoms, 30 k-points, bands at 4 k-points, spin-polarised): 97 s on 16 vCPUs (AMD EPYC)."]}}